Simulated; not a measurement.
{"step": "Mo(CH2CHCHCH2)3* → Mo(CH2CHCHCH2)2(CH2CHCHCH)* + H*", "covered_by": "CO*, 16 in the cell, or 9.1 a nm²", "face": "Mo(110)", "about": "Part of a network of reactions for the thermal atomic layer deposition of Mo on itself. The slab was cut from the crystal at rev-vdW-DF2's lattice (a = 3.149 Å), and is 6.7 Å thick, with its lowest 50% of atoms held. In rev-vdW-DF2's tests of this slab with Cl, CO and an adatom, a finer k-mesh than the energies' moved an energy of adsorption by up to 0.03 eV (1.5%), a wider cell (where the site was the same) by 0.02 eV (0.8%), and more held layers by 0.02 eV (0.9%), where the percentages are of those energies' mean size. ", "method": "Plane-wave PAW DFT in our DFT code. rev-vdW-DF2 made the structures and vibrations, from starts that learned potentials proposed, and r²SCAN+rVV10, optB88-vdW and RPBE are single points on those structures. optB88-vdW is close kin to rev-vdW-DF2, so their agreement shows little. RPBE has no dispersion, so it binds large fragments too weakly, to the slab and to each other. A star marks what is adsorbed. Energies are electronic, with no zero-point energy unless they say so. PET-MAD ran with D3 dispersion. The slab is Mo100, with its lowest 50 atoms held, in a cell of 1.75 nm² by 27.5 Å, with a dipole correction. Its k-mesh is 2×2 shifted for structures and 3×3 for energies, which are extrapolated from a Gaussian smearing of 0.2 eV. Each energy had a search for lower electronic states. rev-vdW-DF2's also tested for a magnet, and the other methods have spin only where it found one. In a bond or a structure the slab's atoms are marked (s) and the layer's (l), and z is from the slab's highest atom under the layer alone. Atoms count as bonded within 1.22 times the sum of their covalent radii plus 0.1 Å, and hollows of different stacking aren't told apart. Wavenumbers are with the slab held still, so by the reduced mass the stretch of a bond to one of its atoms is too low, by up to about half where that atom is much the lighter. The layer is held still too, so the stretch of a heavy atom's bond to one of its light atoms can be several times too low. The layer's copies are spectators, and whatever the equation names is added to them. Every structure has that same count, which stay whole on the slab but are arranged anew, and its energy is taken against the layer alone, as its own search arranged it, which needn't be the lowest way. What is added can squeeze the spectators into the rest of a small cell, which can cost more than on a wide face at this coverage. Only a metal atom that is added, bare or in a complex, may bond to spectators, and not if one of its ligands is their like. Any other bond to one counts as another species, and so as another step. Whether such a layer would form, or last at a process's temperature, isn't tested here. Each reactant and product is at its lowest found, in a cell of its own with the whole layer. But Mo(CH2CHCHCH2)3* was sought by landing the free molecule, so a lower form may lie behind a barrier. A path may pass through such a form, and the values still count from the given one.", "the_layer_alone_in_rev-vdW-DF2": {"copies_by_their_bonds": {"C to 1 Mo": 5, "C to 3 Mo": 4, "C to 2 Mo": 3, "C to 2 Mo; O to 1 Mo": 2, "C to 3 Mo; O to 1 Mo": 1, "C to 4 Mo; O to 2 Mo": 1}}, "search": "The learned potential PET-MAD began 18 scans and 40 guesses with the bonds half made, tried tops in 160 further arrangements of the spectators, and refined the lowest. A further search put DFT's top on the clean face among the spectators. DFT tried only the lowest few paths, and a lower one may exist. Moves between sites, of the spectators too, are taken to be faster than the step.", "known_errors": ["Against 15 barriers of small molecules on Ru, Rh, Ir and NiAl, derived from measurements (three are those of functionals that match molecular beams, one of them RPBE), the mean absolute error was 0.41 eV (46% of the mean size) in rev-vdW-DF2, 0.50 (55%) in r²SCAN+rVV10, 0.35 (39%) in optB88-vdW and 0.16 (18%) in RPBE. On average rev-vdW-DF2 put the 7 from the gas 0.56 eV (77%) too low, the 5 splittings on the surface 0.29 eV (31%) too low and the 3 recombinations 0.28 eV (22%) too high. In rev-vdW-DF2, 29 differences between them of over 0.2 eV (0.87 on average) were 58% off, and 86% had the right sign. So rev-vdW-DF2 missed our pass mark (0.2 eV and 25%, with differences under 50% off and 85% right in sign). RPBE met it. Trends between faces are barely tested. No measured case had a halogen, a precursor or a large ligand, or was on Mo or a silicide.", "In all 26 whole reactions that were checked against tabulated enthalpies (of metal halides, carbonyls and RuO₄), all four methods put the way from the gaseous precursor to the film too far uphill, by a mean 1.6 to 1.9 eV a molecule (47% to 57% of the mean size). Their spread doesn't show this error, and how it's shared among the steps is unknown.", "That check is of clean faces. Among spectators only two values were checked, water's binding among O on Ru and CO's barrier to burning among O on Rh (with 0.44 of a layer, against the measured 0.5), and the mean absolute error was 0.18 eV (20% of the mean size) in rev-vdW-DF2, 0.33 (37%) in r²SCAN+rVV10, 0.18 (21%) in optB88-vdW and 0.27 (30%) in RPBE. These are too few for a pass.", "A lower arrangement may exist. A fragment that is no step's reactant has seldom had such a start.", "Of 161 random states and tops on covered faces, a search twice as long from another seed found one lower by over 0.1 eV for 29 (18%), by 1.12 eV at most, and only a higher one for 25. It found one for 1 of the 2 that had none.", "In 14 random cases with no spin in the narrower cells, VASP's r²SCAN+rVV10 gave the saddles' heights over their two ends within 0.008 eV of this program's on average (1.0% of their mean size), and 0.04 eV at worst."], "outcome": "The top is a saddle that was converged on DFT's forces, with a negative curvature along its mode. DFT relaxations from its two sides gave the structures before and after it. Those could stop at 0.05 eV/Å, so either may be a shelf and no true minimum.", "top_above_the_reactants_eV": {"covered": {"rev-vdW-DF2": 0.87, "r²SCAN+rVV10": 0.76, "optB88-vdW": 1.34, "RPBE": 3.85, "range": "3.09 eV, 181% of their mean size (0.58 eV without RPBE)"}}, "top_above_the_free_molecule_eV": {"covered": {"rev-vdW-DF2": -0.19, "r²SCAN+rVV10": -0.49, "optB88-vdW": 0.0, "RPBE": 3.53, "range": "4.02 eV, 382% of their mean size (0.49 eV without RPBE)", "signs": "differ, but only by RPBE's"}}, "rates": {"about": "By transition-state theory, at kT/h over the highest in free energy of the top and the two sides, with no tunnelling, diffusion or count of equivalent paths. Where two fragments meet, a constant is per site, and is to be multiplied by both coverages. The adsorbate's atoms vibrate harmonically on a rigid slab, with imaginary modes and those under 50 cm⁻¹ raised to that, which understates the entropy of what is loosely bound. They leave out the layer's own vibrations and the entropy of its arrangements. The products apart have no energy here, so no rise to them is counted.", "°C": [200, 300, 400], "forward": {"rev-vdW-DF2_zero_point_change_to_the_top_eV": -0.35, "rev-vdW-DF2_prefactor_over_the_top_at_300_°C_per_s": "4.4e+10", "log10_rate_constant_per_s": {"rev-vdW-DF2": [5.0, 6.0, 6.7], "r²SCAN+rVV10": [6.3, 7.0, 7.6], "optB88-vdW": [0.0, 1.9, 3.2], "RPBE": [-26.7, -20.2, -15.6], "range": [33.0, 27.2, 23.2], "range_without_RPBE": [6.3, 5.1, 4.4]}}, "from_the_gas": {"about": "Of an ideal gas that is trapped at every collision, and then either leaves or takes this step, on 15 sites a nm². It assumes a free way to where the path begins, which may be a ready hole in the layer, so the real chance may be orders of magnitude lower.", "collisions_per_site_and_s_at_10_Pa": [5000.0, 4600.0, 4200.0], "log10_chance_per_collision_if_the_way_in_is_free": {"rev-vdW-DF2": [-1.4, -2.1, -2.5], "r²SCAN+rVV10": [0.0, -0.1, -0.5], "optB88-vdW": [-3.5, -3.8, -4.0], "RPBE": [-41.0, -34.8, -30.4], "range": [41.0, 34.7, 29.9], "range_without_RPBE": [3.5, 3.7, 3.5]}}}, "in_rev-vdW-DF2": {"apart": {"Mo(CH2CHCHCH2)3*": "it lies clear of the slab"}, "along_the_path": {"before": {"eV_against_the_top_on_the_structures_mesh": -0.31, "parting_C9–H11_Å": 1.14, "bonded": "C to 3 Mo (×3); H to 1 Mo (×3); C to 1 Mo (×3)"}, "top": {"eV_against_the_top_on_the_structures_mesh": 0.0, "parting_C9–H11_Å": 1.59, "bonded": "C to 3 Mo (×3); H to 1 Mo (×2); C to 1 Mo (×3); H to 2 Mo"}, "after": {"eV_against_the_top_on_the_structures_mesh": -0.18, "parting_C9–H11_Å": 2.22, "bonded": "C to 3 Mo (×3); H to 1 Mo (×2); C to 1 Mo (×3); H to 3 Mo"}}, "at_the_top": {"bonds_to_the_slab_Å": {"C2–Mo(s)": [2.3, 2.44, 2.61], "H3–Mo(s)": [2.14], "C5–Mo(s)": [2.32], "C7–Mo(s)": [2.49, 2.51, 2.53], "C9–Mo(s)": [2.11], "H11–Mo(s)": [1.86, 2.14], "C27–Mo(s)": [2.36], "C29–Mo(s)": [2.36, 2.38, 2.45], "H31–Mo(s)": [2.14]}, "own_bonds_Å": {"Mo1–C5": 2.18, "C2–C5": 1.49, "Mo1–C7": 2.3, "C5–C7": 1.5, "Mo1–C9": 2.04, "C7–C9": 1.5, "Mo1–C12": 2.23, "Mo1–C15": 2.31, "C12–C15": 1.43, "Mo1–C17": 2.28, "C15–C17": 1.41, "Mo1–C19": 2.15, "C17–C19": 1.45, "Mo1–C22": 2.23, "C22–C25": 1.45, "C25–C27": 1.4, "C27–C29": 1.48}, "bader_charge_e": -0.81, "bader_charges_e": {"Mo1": 1.45, "C2": -0.41, "C5": -0.31, "C7": -0.36, "C9": -0.54, "C12": -0.23, "C15": -0.1, "C17": -0.12, "C19": -0.25, "C22": -0.24, "C25": -0.02, "C27": -0.16, "C29": -0.44}, "work_function_eV": {"the_layer_alone": 6.41, "with_it": 5.13}, "wavenumbers_cm-1": "869i 50 70 81 113 121 144 163 204 233 244 260 264 278 315 320 343 351 358 372 394 402 427 447 459 482 521 530 583 601 605 632 651 674 687 697 722 768 794 822 851 857 872 881 904 914 933 937 940 967 972 1001 1023 1035 1040 1055 1070 1080 1103 1107 1151 1157 1205 1221 1264 1280 1286 1331 1340 1362 1379 1415 1437 1442 1462 1480 2544 2759 2851 2862 2936 2970 2984 2991 2995 3015 3055 3056 3074 3094 3095 3103 3121", "to_the_nearest_spectators_Å": ["H10–O(l) 2.07", "H8–O(l) 2.16", "H6–O(l) 2.17"], "structure_Å": "Mo1 0.00 0.00 3.72; C2 0.15 1.95 1.63; H3 -0.93 1.65 1.86; H4 0.28 2.93 2.11; C5 1.15 0.99 2.16; H6 2.10 1.37 2.55; C7 1.07 -0.44 1.73; H8 1.93 -1.05 2.06; C9 -0.29 -1.02 1.98; H10 -0.41 -1.92 2.63; H11 -1.43 -0.40 1.06; C12 0.62 1.80 4.89; H13 0.26 2.80 4.67; H14 1.71 1.72 4.87; C15 -0.13 1.00 5.80; H16 -1.06 1.39 6.22; C17 0.12 -0.38 5.96; H18 -0.63 -0.97 6.50; C19 1.13 -1.08 5.20; H20 1.14 -2.17 5.25; H21 2.13 -0.65 5.08; C22 -2.22 -0.20 3.86; H23 -2.54 0.68 4.43; H24 -2.03 -1.06 4.54; C25 -3.19 -0.56 2.85; H26 -3.97 0.17 2.65; C27 -3.33 -1.82 2.27; H28 -2.67 -2.63 2.60; C29 -4.59 -2.23 1.61; H30 -5.44 -1.66 2.03; H31 -4.80 -3.29 1.90; Mo(s) -1.30 1.31 -0.23; Mo(s) 1.40 1.19 -0.14; Mo(s) 0.51 3.78 -0.20; Mo(s) -0.33 -1.36 -0.10; Mo(s) 2.36 -1.38 -0.23; Mo(s) -3.10 -1.38 -0.04; Mo(s) -4.84 -3.92 -0.15; Mo(s) -5.78 -1.34 -0.22; O(l) -0.67 -3.96 2.77; O(l) 2.41 -3.04 2.76; O(l) 3.88 2.59 2.74"}}, "notes": ["Mo(CH2CHCHCH2)3* is bound differently on the clean face (Mo to 4 Mo; C to 3 Mo (×5); H to 1 Mo (×6); C to 1 Mo (×5); C to 2 Mo), so the two faces' values are of unlike states.", "The two faces' tops are bound in unlike ways, so their difference includes a change of path."], "doubts": ["The barrier to getting through the layer from the gas has no estimate here, and may be what limits this step.", "Some of these results are doubtful; see the notes after them."], "notes_on_the_results": {"doubts": ["Mo(CH2CHCHCH2)3* had the program's warning on its electronic state: density in vacuum.", "Mo(CH2CHCHCH2)3* has no bond to the surface, but a Bader charge of +0.67 e in rev-vdW-DF2. The energy of such a transfer of charge depends on the cell's area, and these functionals tend to overstate it.", "In rev-vdW-DF2 1 of 7 starts of Mo(CH2CHCHCH2)3* on the clean face didn't stay as they were. The lowest of those became Mo(CH2CHCHCH2)2(CH2CHCHCH)* + H*, 3.44 eV above the given state, which may be short-lived."]}, "run_times": ["a search for a fragment's layers with the learned potential PET-MAD (166 atoms): 9,360 s on 16 vCPUs (AMD EPYC).", "anneals by molecular dynamics, and relaxations with a learned potential, and not DFT (132 atoms): 78 s on one shared H100.", "relaxations with a learned potential, and not DFT (132 atoms): 2 s on one shared H100.", "rev-vdW-DF2 relaxation of a slab in our DFT code, 4 runs (132 atoms): 332 to 587 s each on 16 vCPUs (AMD EPYC, Intel Xeon).", "rev-vdW-DF2 single point on a slab in our DFT code, with a search for lower electronic states, 2 runs (132 atoms): 164 to 453 s each on 16 vCPUs (AMD EPYC, Intel Xeon).", "a search for a fragment's poses with the learned potential PET-MAD (131 atoms): 1,728 s on 16 vCPUs (Intel Xeon).", "a search for a step's saddles with the learned potential PET-MAD, 3 runs (131 to 163 atoms): 2,030 to 5,021 s each on 16 vCPUs (AMD EPYC, Intel Xeon).", "a search for a fragment's poses among spectators with the learned potential PET-MAD (163 atoms): 2,201 s on 16 vCPUs (AMD EPYC).", "a run of our DFT code that needed more memory, 8 runs (132 to 163 atoms): 203 to 16,257 s each on 16 vCPUs (AMD EPYC, Intel Xeon).", "rev-vdW-DF2 search for a saddle and its ends in our DFT code, with the learned potential PET-MAD choosing the steps (163 atoms): 20,879 s on 32 vCPUs (Intel Xeon).", "rev-vdW-DF2 single point on a slab in our DFT code, with a search for lower electronic states, 2 runs (132 to 163 atoms): 566 to 1,333 s each on 32 vCPUs (Intel Xeon).", "r²SCAN+rVV10 single point on a slab in our DFT code, with a search for lower electronic states, 2 runs (132 to 163 atoms): 353 to 618 s each on 16 vCPUs (AMD EPYC, Intel Xeon).", "optB88-vdW single point on a slab in our DFT code, with a search for lower electronic states, 2 runs (132 to 163 atoms): 203 to 371 s each on 16 vCPUs (Intel Xeon).", "RPBE single point on a slab in our DFT code, with a search for lower electronic states, 2 runs (132 to 163 atoms): 155 to 350 s each on 16 vCPUs (Intel Xeon).", "rev-vdW-DF2 search for a saddle and its ends in our DFT code, with the learned potential PET-MAD choosing the steps, 2 runs (163 atoms): 1,848 to 2,631 s each on 16 vCPUs (Intel Xeon).", "rev-vdW-DF2 force constants of an adsorbate by finite differences in our DFT code, 6 runs (163 atoms): 1,335 to 3,278 s each on 32 vCPUs (AMD EPYC, Intel Xeon)."]}